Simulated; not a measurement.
{"material": "amorphous Si₀.₈Zn₀.₂O₁.₈ on 4H-SiC", "family": "amorphous insulators on GaN and silicon carbide", "design": {"channel": "4H-SiC", "host": "Si", "guest": "Zn", "share": 0.2, "nitrogen": 0}, "what": "one periodic stack of amorphous Si₀.₈Zn₀.₂O₁.₈ and 4H-SiC(0001), with two interfaces", "formula": "Zn8C120H24O84Si152", "method": "Quenched from the melt with the learned potential PET-MAD, and partly relaxed in r²SCAN with the channel's inner planes held. The barriers use this stack's line-up, HSE06 edges for the channel, and dielectric-dependent PBE0 edges for the vibrating glass. The channel is two mirrored halves, whose backs are capped with hydrogen and face each other across a gap.", "check_against_measurements": {"summary": "Barriers for holes were compared with 18 photoemission values from three groups, mostly of simple oxides on GaN. A change of insulator within one group's values was 0.63 eV off, against 1.03 eV for predicting no change, but among the metal oxides alone it was hardly better than predicting no change. Barriers for electrons failed the same check (1.6 eV off, no better than no change), and oxynitrides, the interface's own dipole and the other properties are unchecked.", "properties": {"barrier for holes": {"bar": "missed, with an error in a change of 0.63 eV, where 0.5 was allowed and predicting no change gives 1.03", "least_change_taken_as_resolved": "0.65 eV"}}, "failed": {"barrier for electrons": "an error in a change of 1.63 eV, against a bar of 0.50 and 1.60 for predicting no change"}}, "known_limit": "Against 12 measured cases on GaN and SiC, ten of this method's conduction edges were within about 0.8 eV, as often high as low. MgO's was about 3 eV too low, and that of an oxide of Al and Ti 1.5 eV too high. So a change in the barrier for electrons between insulators was no better than predicting none.", "caveats": ["By our own rule, a cell is partly crystallised if its cations' strongest Bragg peak is over half a perfect crystal's. Glassy ones have 0.15 to 0.4 of it, and some lie between.", "The hybrid's gaps of these glasses can miss those of real films by about 2 eV either way. Silica's is 9.9 eV against a measured 8.9 (Afanas'ev and Stesmans, 2000), and MgO's barriers on GaN are 2.3 eV for holes and 0.1 for electrons, against a measured 1.2 and 2.8 (Supardan and colleagues, 2019)."], "against_photoemission": "This very pair wasn't compared. In the check's SiO₂ on 4H-SiC, the insulator's conduction edge over the channel's valence edge is 0.13 eV above one group's measured value, and the barrier for holes is 0.88 eV above one group's measured value. This design may miss by another amount.", "quench_ps": 13.8, "partly_crystallised": false, "strongest_bragg_peak_of_the_cations": 0.215, "barriers_ev": {"electrons": 1.522, "holes": 3.621}, "r2scan_gap_at_one_k_point_ev": 1.303, "largest_force_left_ev_angstrom": 0.06, "structure_from_learned_potential": {"lattice_angstrom": [[9.228, 5.328, 0.0], [-9.228, 5.328, 0.0], [0.0, 0.0, 47.287]], "sites_fractional": [["Si", 0.997, 0.498, 0.578], ["Si", 0.1639, 0.8343, 0.5801], ["Si", 0.0015, 0.0006, 0.5817], ["Si", 0.1661, 0.3363, 0.5775], ["Si", 0.3344, 0.6745, 0.5813], ["Si", 0.3399, 0.1733, 0.5809], ["Si", 0.5018, 0.5034, 0.5785], ["Si", 0.6678, 0.8322, 0.5818], ["Si", 0.5014, 0.9973, 0.5815], ["Si", 0.6685, 0.3337, 0.5784], ["Si", 0.8336, 0.6683, 0.581], ["Si", 0.8334, 0.1666, 0.5782], ["C", 0.1653, 0.6663, 0.5667], ["C", 0.3355, 0.0028, 0.5681], ["C", 0.1691, 0.1674, 0.5674], ["C", 0.3344, 0.5057, 0.5667], ["C", 0.5022, 0.8342, 0.5668], ["C", 0.5027, 0.3359, 0.5659], ["C", 0.6686, 0.6682, 0.5665], ["C", 0.8353, 0.0003, 0.5675], ["C", 0.6648, 0.1645, 0.5661], ["C", 0.8331, 0.5023, 0.5657], ["C", 0.9982, 0.8352, 0.5666], ["C", 0.9988, 0.3336, 0.5647], ["Si", 0.1665, 0.6665, 0.5266], ["Si", 0.334, 0.0008, 0.5272], ["Si", 0.1668, 0.1658, 0.5268], ["Si", 0.3338, 0.502, 0.5265], ["Si", 0.5004, 0.8334, 0.5269], ["Si", 0.5005, 0.3335, 0.5261], ["Si", 0.6674, 0.6673, 0.5267], ["Si", 0.8336, 0.9995, 0.527], ["Si", 0.6655, 0.1654, 0.5263], ["Si", 0.8332, 0.501, 0.5261], ["Si", 0.9992, 0.8338, 0.5268], ["Si", 0.9996, 0.3335, 0.5255], ["C", 0.1667, 0.5, 0.5131], ["C", 0.3333, 0.8333, 0.5131], ["C", 0.1667, 1.0, 0.5131], ["C", 0.3333, 0.3333, 0.5131], ["C", 0.5, 0.6667, 0.5131], ["C", 0.5, 0.1667, 0.5131], ["C", 0.6667, 0.5, 0.5131], ["C", 0.8333, 0.8333, 0.5131], ["C", 0.6667, 1.0, 0.5131], ["C", 0.8333, 0.3333, 0.5131], ["C", 0.0, 0.6667, 0.5131], ["C", 0.0, 0.1667, 0.5131], ["Si", 0.1667, 0.5, 0.473], ["Si", 0.3333, 0.8333, 0.473], ["Si", 0.1667, 1.0, 0.473], ["Si", 0.3333, 0.3333, 0.473], ["Si", 0.5, 0.6667, 0.473], ["Si", 0.5, 0.1667, 0.473], ["Si", 0.6667, 0.5, 0.473], ["Si", 0.8333, 0.8333, 0.473], ["Si", 0.6667, 1.0, 0.473], ["Si", 0.8333, 0.3333, 0.473], ["Si", 0.0, 0.6667, 0.473], ["Si", 0.0, 0.1667, 0.473], ["C", 0.1667, 0.6667, 0.4597], ["C", 0.3333, 0.0, 0.4597], ["C", 0.1667, 0.1667, 0.4597], ["C", 0.3333, 0.5, 0.4597], ["C", 0.5, 0.8333, 0.4597], ["C", 0.5, 0.3333, 0.4597], ["C", 0.6667, 0.6667, 0.4597], ["C", 0.8333, 0.0, 0.4597], ["C", 0.6667, 0.1667, 0.4597], ["C", 0.8333, 0.5, 0.4597], ["C", 0.0, 0.8333, 0.4597], ["C", 0.0, 0.3333, 0.4597], ["Si", 0.1667, 0.6667, 0.4198], ["Si", 0.3333, 0.0, 0.4198], ["Si", 0.1667, 0.1667, 0.4198], ["Si", 0.3333, 0.5, 0.4198], ["Si", 0.5, 0.8333, 0.4198], ["Si", 0.5, 0.3333, 0.4198], ["Si", 0.6667, 0.6667, 0.4198], ["Si", 0.8333, 0.0, 0.4198], ["Si", 0.6667, 0.1667, 0.4198], ["Si", 0.8333, 0.5, 0.4198], ["Si", 0.0, 0.8333, 0.4198], ["Si", 0.0, 0.3333, 0.4198], ["C", 1.0, 0.5, 0.4066], ["C", 0.1667, 0.8333, 0.4066], ["C", 0.0, 0.0, 0.4066], ["C", 0.1667, 0.3333, 0.4066], ["C", 0.3333, 0.6667, 0.4066], ["C", 0.3333, 0.1667, 0.4066], ["C", 0.5, 0.5, 0.4066], ["C", 0.6667, 0.8333, 0.4066], ["C", 0.5, 1.0, 0.4066], ["C", 0.6667, 0.3333, 0.4066], ["C", 0.8333, 0.6667, 0.4066], ["C", 0.8333, 0.1667, 0.4066], ["Si", 1.0, 0.5, 0.3665], ["Si", 0.1667, 0.8333, 0.3665], ["Si", 0.0, 0.0, 0.3665], ["Si", 0.1667, 0.3333, 0.3665], ["Si", 0.3333, 0.6667, 0.3665], ["Si", 0.3333, 0.1667, 0.3665], ["Si", 0.5, 0.5, 0.3665], ["Si", 0.6667, 0.8333, 0.3665], ["Si", 0.5, 1.0, 0.3665], ["Si", 0.6667, 0.3333, 0.3665], ["Si", 0.8333, 0.6667, 0.3665], ["Si", 0.8333, 0.1667, 0.3665], ["C", 0.1667, 0.6667, 0.3532], ["C", 0.3333, 0.0, 0.3532], ["C", 0.1667, 0.1667, 0.3532], ["C", 0.3333, 0.5, 0.3532], ["C", 0.5, 0.8333, 0.3532], ["C", 0.5, 0.3333, 0.3532], ["C", 0.6667, 0.6667, 0.3532], ["C", 0.8333, 0.0, 0.3532], ["C", 0.6667, 0.1667, 0.3532], ["C", 0.8333, 0.5, 0.3532], ["C", 0.0, 0.8333, 0.3532], ["C", 0.0, 0.3333, 0.3532], ["H", 0.1667, 0.6667, 0.3306], ["H", 0.3333, 0.0, 0.3306], ["H", 0.1667, 0.1667, 0.3306], ["H", 0.3333, 0.5, 0.3306], ["H", 0.5, 0.8333, 0.3306], ["H", 0.5, 0.3333, 0.3306], ["H", 0.6667, 0.6667, 0.3306], ["H", 0.8333, 0.0, 0.3306], ["H", 0.6667, 0.1667, 0.3306], ["H", 0.8333, 0.5, 0.3306], ["H", 0.0, 0.8333, 0.3306], ["H", 0.0, 0.3333, 0.3306], ["Si", 0.0033, 0.5076, 0.0005], ["Si", 0.1693, 0.8382, 0.0012], ["Si", 0.0067, 0.0063, 0.9993], ["Si", 0.1658, 0.3327, 0.9999], ["Si", 0.3347, 0.6715, 0.0009], ["Si", 0.3357, 0.1691, 0.0027], ["Si", 0.4981, 0.5092, 0.0002], ["Si", 0.6671, 0.8377, 0.0006], ["Si", 0.4995, 0.0032, 0.0011], ["Si", 0.6673, 0.3426, 0.999], ["Si", 0.8285, 0.6674, 0.9999], ["Si", 0.8343, 0.1746, 0.9982], ["C", 0.1693, 0.672, 0.0137], ["C", 0.3346, 0.0025, 0.0155], ["C", 0.1686, 0.1696, 0.0143], ["C", 0.3299, 0.5016, 0.0135], ["C", 0.5016, 0.8382, 0.0141], ["C", 0.501, 0.3413, 0.0128], ["C", 0.6662, 0.6712, 0.0141], ["C", 0.8365, 0.0062, 0.0114], ["C", 0.6671, 0.173, 0.0119], ["C", 0.8341, 0.504, 0.0133], ["C", 0.9986, 0.8349, 0.0121], ["C", 0.0008, 0.3373, 0.0126], ["Si", 0.1673, 0.6676, 0.0535], ["Si", 0.3335, 1.0, 0.0543], ["Si", 0.1667, 0.167, 0.0537], ["Si", 0.3325, 0.4999, 0.0533], ["Si", 0.5002, 0.8341, 0.0536], ["Si", 0.5006, 0.3353, 0.0532], ["Si", 0.6666, 0.6673, 0.0535], ["Si", 0.834, 0.0014, 0.0525], ["Si", 0.667, 0.1681, 0.0527], ["Si", 0.8332, 0.5004, 0.0532], ["Si", 0.9994, 0.8336, 0.0529], ["Si", 0.9999, 0.3338, 0.0529], ["C", 0.1667, 0.5, 0.0664], ["C", 0.3333, 0.8333, 0.0664], ["C", 0.1667, 1.0, 0.0664], ["C", 0.3333, 0.3333, 0.0664], ["C", 0.5, 0.6667, 0.0664], ["C", 0.5, 0.1667, 0.0664], ["C", 0.6667, 0.5, 0.0664], ["C", 0.8333, 0.8333, 0.0664], ["C", 0.6667, 1.0, 0.0664], ["C", 0.8333, 0.3333, 0.0664], ["C", 0.0, 0.6667, 0.0664], ["C", 0.0, 0.1667, 0.0664], ["Si", 0.1667, 0.5, 0.1065], ["Si", 0.3333, 0.8333, 0.1065], ["Si", 0.1667, 1.0, 0.1065], ["Si", 0.3333, 0.3333, 0.1065], ["Si", 0.5, 0.6667, 0.1065], ["Si", 0.5, 0.1667, 0.1065], ["Si", 0.6667, 0.5, 0.1065], ["Si", 0.8333, 0.8333, 0.1065], ["Si", 0.6667, 1.0, 0.1065], ["Si", 0.8333, 0.3333, 0.1065], ["Si", 0.0, 0.6667, 0.1065], ["Si", 0.0, 0.1667, 0.1065], ["C", 0.1667, 0.6667, 0.1198], ["C", 0.3333, 0.0, 0.1198], ["C", 0.1667, 0.1667, 0.1198], ["C", 0.3333, 0.5, 0.1198], ["C", 0.5, 0.8333, 0.1198], ["C", 0.5, 0.3333, 0.1198], ["C", 0.6667, 0.6667, 0.1198], ["C", 0.8333, 0.0, 0.1198], ["C", 0.6667, 0.1667, 0.1198], ["C", 0.8333, 0.5, 0.1198], ["C", 0.0, 0.8333, 0.1198], ["C", 0.0, 0.3333, 0.1198], ["Si", 0.1667, 0.6667, 0.1598], ["Si", 0.3333, 0.0, 0.1598], ["Si", 0.1667, 0.1667, 0.1598], ["Si", 0.3333, 0.5, 0.1598], ["Si", 0.5, 0.8333, 0.1598], ["Si", 0.5, 0.3333, 0.1598], ["Si", 0.6667, 0.6667, 0.1598], ["Si", 0.8333, 0.0, 0.1598], ["Si", 0.6667, 0.1667, 0.1598], ["Si", 0.8333, 0.5, 0.1598], ["Si", 0.0, 0.8333, 0.1598], ["Si", 0.0, 0.3333, 0.1598], ["C", 1.0, 0.5, 0.1729], ["C", 0.1667, 0.8333, 0.1729], ["C", 0.0, 0.0, 0.1729], ["C", 0.1667, 0.3333, 0.1729], ["C", 0.3333, 0.6667, 0.1729], ["C", 0.3333, 0.1667, 0.1729], ["C", 0.5, 0.5, 0.1729], ["C", 0.6667, 0.8333, 0.1729], ["C", 0.5, 1.0, 0.1729], ["C", 0.6667, 0.3333, 0.1729], ["C", 0.8333, 0.6667, 0.1729], ["C", 0.8333, 0.1667, 0.1729], ["Si", 1.0, 0.5, 0.213], ["Si", 0.1667, 0.8333, 0.213], ["Si", 0.0, 0.0, 0.213], ["Si", 0.1667, 0.3333, 0.213], ["Si", 0.3333, 0.6667, 0.213], ["Si", 0.3333, 0.1667, 0.213], ["Si", 0.5, 0.5, 0.213], ["Si", 0.6667, 0.8333, 0.213], ["Si", 0.5, 1.0, 0.213], ["Si", 0.6667, 0.3333, 0.213], ["Si", 0.8333, 0.6667, 0.213], ["Si", 0.8333, 0.1667, 0.213], ["C", 0.1667, 0.6667, 0.2263], ["C", 0.3333, 0.0, 0.2263], ["C", 0.1667, 0.1667, 0.2263], ["C", 0.3333, 0.5, 0.2263], ["C", 0.5, 0.8333, 0.2263], ["C", 0.5, 0.3333, 0.2263], ["C", 0.6667, 0.6667, 0.2263], ["C", 0.8333, 0.0, 0.2263], ["C", 0.6667, 0.1667, 0.2263], ["C", 0.8333, 0.5, 0.2263], ["C", 0.0, 0.8333, 0.2263], ["C", 0.0, 0.3333, 0.2263], ["H", 0.1667, 0.6667, 0.249], ["H", 0.3333, 0.0, 0.249], ["H", 0.1667, 0.1667, 0.249], ["H", 0.3333, 0.5, 0.249], ["H", 0.5, 0.8333, 0.249], ["H", 0.5, 0.3333, 0.249], ["H", 0.6667, 0.6667, 0.249], ["H", 0.8333, 0.0, 0.249], ["H", 0.6667, 0.1667, 0.249], ["H", 0.8333, 0.5, 0.249], ["H", 0.0, 0.8333, 0.249], ["H", 0.0, 0.3333, 0.249], ["O", 0.3096, 0.354, 0.654], ["O", 0.9958, 0.4089, 0.7027], ["O", 0.7301, 0.6392, 0.678], ["Si", 0.31, 0.1409, 0.9019], ["O", 0.1089, 0.941, 0.7541], ["Si", 0.3773, 0.7948, 0.7566], ["O", 0.1571, 0.3087, 0.9654], ["O", 0.6844, 0.3279, 0.6132], ["O", 0.3109, 0.8869, 0.6566], ["O", 0.3821, 0.6782, 0.7791], ["Si", 0.0282, 0.0352, 0.6505], ["O", 0.4469, 0.462, 0.8742], ["O", 0.3395, 0.149, 0.9684], ["O", 0.9903, 0.3795, 0.9226], ["O", 0.8238, 0.3095, 0.6589], ["Si", 0.463, 0.7289, 0.6958], ["O", 0.8318, 0.1191, 0.697], ["O", 0.1562, 0.3407, 0.6112], ["O", 0.3545, 0.6772, 0.9664], ["O", 0.836, 0.6761, 0.8275], ["O", 0.3519, 0.1429, 0.7818], ["O", 0.1596, 0.3593, 0.8626], ["O", 0.8368, 0.6662, 0.6158], ["Si", 0.4892, 0.7686, 0.888], ["O", 0.8331, 0.1876, 0.9639], ["O", 0.1443, 0.6699, 0.9186], ["O", 0.5033, 0.7098, 0.9191], ["Zn", 0.1776, 0.6795, 0.8807], ["Si", 0.1609, 0.3433, 0.6447], ["Zn", 0.0208, 0.4103, 0.8383], ["Si", 0.026, 0.1605, 0.8058], ["Zn", 0.8921, 0.6469, 0.6942], ["O", 0.3647, 0.2059, 0.6156], ["Si", 0.475, 0.1097, 0.7685], ["O", 0.3349, 0.6289, 0.8751], ["Si", 0.8706, 0.2124, 0.9297], ["O", 0.7753, 0.3984, 0.827], ["O", 0.8595, 0.5268, 0.9243], ["Si", 0.5428, 0.2389, 0.7077], ["Zn", 0.7775, 0.9065, 0.847], ["O", 0.7147, 0.5097, 0.7838], ["O", 0.482, 0.2562, 0.8934], ["O", 0.7077, 0.2719, 0.7068], ["O", 0.6498, 0.8303, 0.6998], ["O", 0.9505, 0.0468, 0.8335], ["Si", 0.357, 0.2779, 0.7977], ["Si", 0.4096, 0.8411, 0.6377], ["Si", 0.6531, 0.3627, 0.8026], ["Si", 0.8434, 0.2735, 0.6915], ["O", 0.4768, 0.1461, 0.7361], ["Si", 0.5691, 0.4348, 0.889], ["O", 0.3847, 0.4234, 0.7808], ["O", 0.1549, 0.8285, 0.6135], ["O", 0.4546, 0.9517, 0.7736], ["Si", 0.326, 0.4885, 0.8588], ["O", 0.0398, 0.1892, 0.657], ["O", 0.7197, 0.5032, 0.8715], ["Si", 0.8094, 0.9571, 0.6983], ["O", 0.2133, 0.9045, 0.7067], ["O", 0.8836, 0.9267, 0.6693], ["O", 0.9666, 0.1338, 0.9238], ["Si", 0.1241, 0.8199, 0.7348], ["O", 0.1616, 0.023, 0.6631], ["O", 0.8358, 0.1878, 0.6127], ["Si", 0.4991, 0.6849, 0.9524], ["O", 0.3431, 0.0283, 0.9211], ["O", 0.4783, 0.0022, 0.9661], ["O", 0.6115, 0.5007, 0.9208], ["Si", 0.334, 0.0048, 0.9552], ["Si", 0.7555, 0.6672, 0.796], ["Si", 0.4333, 0.3557, 0.6342], ["O", 0.3343, 0.6998, 0.6158], ["O", 0.5545, 0.4015, 0.6582], ["Si", 0.4335, 0.5812, 0.7954], ["O", 0.8018, 0.6509, 0.9655], ["Zn", 0.7357, 0.7395, 0.6417], ["O", 0.2374, 0.2046, 0.9233], ["O", 0.6674, 0.3675, 0.9645], ["O", 0.2123, 0.7595, 0.753], ["Si", 0.1169, 0.5454, 0.6832], ["O", 0.8507, 0.8036, 0.7767], ["O", 0.7321, 0.1579, 0.9107], ["O", 0.5021, 0.3354, 0.8182], ["O", 0.4655, 0.572, 0.6929], ["O", 0.4594, 0.7972, 0.7285], ["O", 0.6073, 0.671, 0.803], ["O", 0.9674, 0.4745, 0.6134], ["O", 0.0363, 0.0262, 0.9651], ["Zn", 0.0122, 0.6701, 0.6329], ["O", 0.0157, 0.5305, 0.9668], ["Si", 0.5676, 0.5051, 0.6856], ["O", 0.9996, 0.5689, 0.855], ["Si", 0.824, 0.3218, 0.6258], ["O", 0.0304, 0.6276, 0.6714], ["O", 0.9862, 0.0817, 0.7759], ["Si", 0.7304, 0.5116, 0.9439], ["O", 0.435, 0.8838, 0.8873], ["O", 0.6254, 0.2239, 0.7849], ["O", 0.6696, 0.8251, 0.6155], ["O", 0.3558, 0.5375, 0.8264], ["O", 0.1394, 0.471, 0.6554], ["Si", 0.1023, 0.1686, 0.9442], ["Si", 0.9591, 0.9417, 0.7567], ["O", 0.2089, 0.065, 0.8757], ["Zn", 0.5412, 0.0666, 0.9034], ["O", 0.6444, 0.8224, 0.9662], ["Si", 0.0107, 0.5335, 0.9324], ["O", 0.5027, 0.9811, 0.6162], ["O", 0.9627, 0.692, 0.7299], ["O", 0.5545, 0.3969, 0.7113], ["O", 0.4833, 0.7983, 0.6629], ["O", 0.8972, 0.9531, 0.7266], ["O", 0.4986, 0.4947, 0.613], ["O", 0.0033, 0.0002, 0.6168], ["O", 0.2005, 0.2139, 0.8145], ["O", 0.6289, 0.8025, 0.8697], ["Si", 0.837, 0.5451, 0.8461], ["O", 0.4967, 0.5395, 0.9658], ["Si", 0.2798, 0.9869, 0.6771], ["Zn", 0.1302, 0.1639, 0.8579], ["O", 0.2712, 0.6442, 0.697], ["O", 0.9941, 0.29, 0.8087], ["O", 0.4315, 0.1364, 0.6834], ["O", 0.1919, 0.8607, 0.9667]]}, "structure_after_r2scan": {"lattice_angstrom": [[9.228, 5.328, 0.0], [-9.228, 5.328, 0.0], [0.0, 0.0, 47.287]], "sites_fractional": [["Si", 0.9957, 0.4938, 0.5778], ["Si", 0.1633, 0.8306, 0.5799], ["Si", 0.0008, 0.9969, 0.5812], ["Si", 0.1649, 0.3318, 0.5772], ["Si", 0.3329, 0.6694, 0.5805], ["Si", 0.3381, 0.1689, 0.5802], ["Si", 0.501, 0.499, 0.5784], ["Si", 0.6664, 0.8281, 0.5814], ["Si", 0.4996, 0.9926, 0.5811], ["Si", 0.6675, 0.3298, 0.5782], ["Si", 0.8332, 0.6646, 0.5805], ["Si", 0.8324, 0.163, 0.5779], ["C", 0.164, 0.6627, 0.5666], ["C", 0.3345, 0.9992, 0.5679], ["C", 0.1679, 0.164, 0.567], ["C", 0.3337, 0.5014, 0.5667], ["C", 0.501, 0.8305, 0.5665], ["C", 0.502, 0.3325, 0.5658], ["C", 0.6674, 0.6643, 0.5665], ["C", 0.8342, 0.9969, 0.5674], ["C", 0.6635, 0.1607, 0.566], ["C", 0.8322, 0.4987, 0.5656], ["C", 0.9981, 0.8321, 0.5664], ["C", 0.9983, 0.3303, 0.5647], ["Si", 0.1661, 0.6657, 0.5266], ["Si", 0.3338, 0.0001, 0.5272], ["Si", 0.1666, 0.1651, 0.5267], ["Si", 0.3338, 0.5013, 0.5265], ["Si", 0.5004, 0.8328, 0.5268], ["Si", 0.5006, 0.333, 0.5261], ["Si", 0.6671, 0.6665, 0.5267], ["Si", 0.8334, 0.9989, 0.5269], ["Si", 0.6652, 0.1647, 0.5263], ["Si", 0.833, 0.5004, 0.5261], ["Si", 0.9992, 0.8332, 0.5267], ["Si", 0.9995, 0.333, 0.5255], ["C", 0.1667, 0.5, 0.5131], ["C", 0.3333, 0.8333, 0.5131], ["C", 0.1667, 1.0, 0.5131], ["C", 0.3333, 0.3333, 0.5131], ["C", 0.5, 0.6667, 0.5131], ["C", 0.5, 0.1667, 0.5131], ["C", 0.6667, 0.5, 0.5131], ["C", 0.8333, 0.8333, 0.5131], ["C", 0.6667, 1.0, 0.5131], ["C", 0.8333, 0.3333, 0.5131], ["C", 0.0, 0.6667, 0.5131], ["C", 0.0, 0.1667, 0.5131], ["Si", 0.1667, 0.5, 0.473], ["Si", 0.3333, 0.8333, 0.473], ["Si", 0.1667, 1.0, 0.473], ["Si", 0.3333, 0.3333, 0.473], ["Si", 0.5, 0.6667, 0.473], ["Si", 0.5, 0.1667, 0.473], ["Si", 0.6667, 0.5, 0.473], ["Si", 0.8333, 0.8333, 0.473], ["Si", 0.6667, 1.0, 0.473], ["Si", 0.8333, 0.3333, 0.473], ["Si", 0.0, 0.6667, 0.473], ["Si", 0.0, 0.1667, 0.473], ["C", 0.1667, 0.6667, 0.4597], ["C", 0.3333, 0.0, 0.4597], ["C", 0.1667, 0.1667, 0.4597], ["C", 0.3333, 0.5, 0.4597], ["C", 0.5, 0.8333, 0.4597], ["C", 0.5, 0.3333, 0.4597], ["C", 0.6667, 0.6667, 0.4597], ["C", 0.8333, 0.0, 0.4597], ["C", 0.6667, 0.1667, 0.4597], ["C", 0.8333, 0.5, 0.4597], ["C", 0.0, 0.8333, 0.4597], ["C", 0.0, 0.3333, 0.4597], ["Si", 0.1667, 0.6667, 0.4198], ["Si", 0.3333, 0.0, 0.4198], ["Si", 0.1667, 0.1667, 0.4198], ["Si", 0.3333, 0.5, 0.4198], ["Si", 0.5, 0.8333, 0.4198], ["Si", 0.5, 0.3333, 0.4198], ["Si", 0.6667, 0.6667, 0.4198], ["Si", 0.8333, 0.0, 0.4198], ["Si", 0.6667, 0.1667, 0.4198], ["Si", 0.8333, 0.5, 0.4198], ["Si", 0.0, 0.8333, 0.4198], ["Si", 0.0, 0.3333, 0.4198], ["C", 1.0, 0.5, 0.4066], ["C", 0.1667, 0.8333, 0.4066], ["C", 0.0, 0.0, 0.4066], ["C", 0.1667, 0.3333, 0.4066], ["C", 0.3333, 0.6667, 0.4066], ["C", 0.3333, 0.1667, 0.4066], ["C", 0.5, 0.5, 0.4066], ["C", 0.6667, 0.8333, 0.4066], ["C", 0.5, 1.0, 0.4066], ["C", 0.6667, 0.3333, 0.4066], ["C", 0.8333, 0.6667, 0.4066], ["C", 0.8333, 0.1667, 0.4066], ["Si", 1.0, 0.5, 0.3665], ["Si", 0.1667, 0.8333, 0.3665], ["Si", 0.0, 0.0, 0.3665], ["Si", 0.1667, 0.3333, 0.3665], ["Si", 0.3333, 0.6667, 0.3665], ["Si", 0.3333, 0.1667, 0.3665], ["Si", 0.5, 0.5, 0.3665], ["Si", 0.6667, 0.8333, 0.3665], ["Si", 0.5, 1.0, 0.3665], ["Si", 0.6667, 0.3333, 0.3665], ["Si", 0.8333, 0.6667, 0.3665], ["Si", 0.8333, 0.1667, 0.3665], ["C", 0.1667, 0.6667, 0.3532], ["C", 0.3333, 0.0, 0.3532], ["C", 0.1667, 0.1667, 0.3532], ["C", 0.3333, 0.5, 0.3532], ["C", 0.5, 0.8333, 0.3532], ["C", 0.5, 0.3333, 0.3532], ["C", 0.6667, 0.6667, 0.3532], ["C", 0.8333, 0.0, 0.3532], ["C", 0.6667, 0.1667, 0.3532], ["C", 0.8333, 0.5, 0.3532], ["C", 0.0, 0.8333, 0.3532], ["C", 0.0, 0.3333, 0.3532], ["H", 0.1667, 0.6667, 0.3306], ["H", 0.3333, 0.0, 0.3306], ["H", 0.1667, 0.1667, 0.3306], ["H", 0.3333, 0.5, 0.3306], ["H", 0.5, 0.8333, 0.3306], ["H", 0.5, 0.3333, 0.3306], ["H", 0.6667, 0.6667, 0.3306], ["H", 0.8333, 0.0, 0.3306], ["H", 0.6667, 0.1667, 0.3306], ["H", 0.8333, 0.5, 0.3306], ["H", 0.0, 0.8333, 0.3306], ["H", 0.0, 0.3333, 0.3306], ["Si", 0.003, 0.506, 0.0007], ["Si", 0.1677, 0.8358, 0.0011], ["Si", 0.0053, 0.004, 0.9992], ["Si", 0.1655, 0.3308, 0.9997], ["Si", 0.3337, 0.669, 0.0008], ["Si", 0.3351, 0.1674, 0.0023], ["Si", 0.4975, 0.5062, 0.0002], ["Si", 0.6657, 0.8351, 0.0001], ["Si", 0.4993, 0.0011, 0.0009], ["Si", 0.6673, 0.3404, 0.9989], ["Si", 0.8278, 0.6653, 0.9997], ["Si", 0.8341, 0.1729, 0.9982], ["C", 0.1689, 0.6705, 0.0136], ["C", 0.3341, 0.0009, 0.0152], ["C", 0.1682, 0.1678, 0.0141], ["C", 0.3293, 0.4995, 0.0133], ["C", 0.5009, 0.8364, 0.0138], ["C", 0.5006, 0.3389, 0.0126], ["C", 0.6659, 0.6694, 0.0139], ["C", 0.8353, 0.004, 0.0111], ["C", 0.6667, 0.1709, 0.0117], ["C", 0.8339, 0.5023, 0.0133], ["C", 0.9977, 0.8332, 0.0119], ["C", 0.0007, 0.336, 0.0124], ["Si", 0.1674, 0.6674, 0.0535], ["Si", 0.3334, 0.9996, 0.0541], ["Si", 0.1668, 0.1668, 0.0536], ["Si", 0.3322, 0.4993, 0.0533], ["Si", 0.5, 0.8338, 0.0535], ["Si", 0.5004, 0.3348, 0.0531], ["Si", 0.6665, 0.667, 0.0534], ["Si", 0.8337, 0.0007, 0.0525], ["Si", 0.6669, 0.1677, 0.0527], ["Si", 0.8331, 0.5001, 0.0532], ["Si", 0.9991, 0.8331, 0.0528], ["Si", 0.0, 0.3336, 0.0528], ["C", 0.1667, 0.5, 0.0664], ["C", 0.3333, 0.8333, 0.0664], ["C", 0.1667, 1.0, 0.0664], ["C", 0.3333, 0.3333, 0.0664], ["C", 0.5, 0.6667, 0.0664], ["C", 0.5, 0.1667, 0.0664], ["C", 0.6667, 0.5, 0.0664], ["C", 0.8333, 0.8333, 0.0664], ["C", 0.6667, 1.0, 0.0664], ["C", 0.8333, 0.3333, 0.0664], ["C", 0.0, 0.6667, 0.0664], ["C", 0.0, 0.1667, 0.0664], ["Si", 0.1667, 0.5, 0.1065], ["Si", 0.3333, 0.8333, 0.1065], ["Si", 0.1667, 1.0, 0.1065], ["Si", 0.3333, 0.3333, 0.1065], ["Si", 0.5, 0.6667, 0.1065], ["Si", 0.5, 0.1667, 0.1065], ["Si", 0.6667, 0.5, 0.1065], ["Si", 0.8333, 0.8333, 0.1065], ["Si", 0.6667, 1.0, 0.1065], ["Si", 0.8333, 0.3333, 0.1065], ["Si", 0.0, 0.6667, 0.1065], ["Si", 0.0, 0.1667, 0.1065], ["C", 0.1667, 0.6667, 0.1198], ["C", 0.3333, 0.0, 0.1198], ["C", 0.1667, 0.1667, 0.1198], ["C", 0.3333, 0.5, 0.1198], ["C", 0.5, 0.8333, 0.1198], ["C", 0.5, 0.3333, 0.1198], ["C", 0.6667, 0.6667, 0.1198], ["C", 0.8333, 0.0, 0.1198], ["C", 0.6667, 0.1667, 0.1198], ["C", 0.8333, 0.5, 0.1198], ["C", 0.0, 0.8333, 0.1198], ["C", 0.0, 0.3333, 0.1198], ["Si", 0.1667, 0.6667, 0.1598], ["Si", 0.3333, 0.0, 0.1598], ["Si", 0.1667, 0.1667, 0.1598], ["Si", 0.3333, 0.5, 0.1598], ["Si", 0.5, 0.8333, 0.1598], ["Si", 0.5, 0.3333, 0.1598], ["Si", 0.6667, 0.6667, 0.1598], ["Si", 0.8333, 0.0, 0.1598], ["Si", 0.6667, 0.1667, 0.1598], ["Si", 0.8333, 0.5, 0.1598], ["Si", 0.0, 0.8333, 0.1598], ["Si", 0.0, 0.3333, 0.1598], ["C", 1.0, 0.5, 0.1729], ["C", 0.1667, 0.8333, 0.1729], ["C", 0.0, 0.0, 0.1729], ["C", 0.1667, 0.3333, 0.1729], ["C", 0.3333, 0.6667, 0.1729], ["C", 0.3333, 0.1667, 0.1729], ["C", 0.5, 0.5, 0.1729], ["C", 0.6667, 0.8333, 0.1729], ["C", 0.5, 1.0, 0.1729], ["C", 0.6667, 0.3333, 0.1729], ["C", 0.8333, 0.6667, 0.1729], ["C", 0.8333, 0.1667, 0.1729], ["Si", 1.0, 0.5, 0.213], ["Si", 0.1667, 0.8333, 0.213], ["Si", 0.0, 0.0, 0.213], ["Si", 0.1667, 0.3333, 0.213], ["Si", 0.3333, 0.6667, 0.213], ["Si", 0.3333, 0.1667, 0.213], ["Si", 0.5, 0.5, 0.213], ["Si", 0.6667, 0.8333, 0.213], ["Si", 0.5, 1.0, 0.213], ["Si", 0.6667, 0.3333, 0.213], ["Si", 0.8333, 0.6667, 0.213], ["Si", 0.8333, 0.1667, 0.213], ["C", 0.1667, 0.6667, 0.2263], ["C", 0.3333, 0.0, 0.2263], ["C", 0.1667, 0.1667, 0.2263], ["C", 0.3333, 0.5, 0.2263], ["C", 0.5, 0.8333, 0.2263], ["C", 0.5, 0.3333, 0.2263], ["C", 0.6667, 0.6667, 0.2263], ["C", 0.8333, 0.0, 0.2263], ["C", 0.6667, 0.1667, 0.2263], ["C", 0.8333, 0.5, 0.2263], ["C", 0.0, 0.8333, 0.2263], ["C", 0.0, 0.3333, 0.2263], ["H", 0.1667, 0.6667, 0.249], ["H", 0.3333, 0.0, 0.249], ["H", 0.1667, 0.1667, 0.249], ["H", 0.3333, 0.5, 0.249], ["H", 0.5, 0.8333, 0.249], ["H", 0.5, 0.3333, 0.249], ["H", 0.6667, 0.6667, 0.249], ["H", 0.8333, 0.0, 0.249], ["H", 0.6667, 0.1667, 0.249], ["H", 0.8333, 0.5, 0.249], ["H", 0.0, 0.8333, 0.249], ["H", 0.0, 0.3333, 0.249], ["O", 0.308, 0.3475, 0.6535], ["O", 0.9912, 0.3945, 0.7022], ["O", 0.7247, 0.6228, 0.6767], ["Si", 0.31, 0.1318, 0.902], ["O", 0.0997, 0.9146, 0.7541], ["Si", 0.3698, 0.7689, 0.7557], ["O", 0.1584, 0.3058, 0.965], ["O", 0.683, 0.3223, 0.6131], ["O", 0.3098, 0.8744, 0.6568], ["O", 0.3744, 0.6495, 0.7775], ["Si", 0.0261, 0.0223, 0.65], ["O", 0.4442, 0.4537, 0.8741], ["O", 0.3396, 0.1462, 0.9679], ["O", 0.9962, 0.3805, 0.9227], ["O", 0.8176, 0.2968, 0.659], ["Si", 0.4594, 0.7124, 0.6948], ["O", 0.8313, 0.1046, 0.6964], ["O", 0.154, 0.3307, 0.6109], ["O", 0.3524, 0.6721, 0.9661], ["O", 0.8302, 0.6488, 0.8258], ["O", 0.3412, 0.1141, 0.7825], ["O", 0.1553, 0.3477, 0.8626], ["O", 0.8373, 0.6613, 0.6154], ["Si", 0.4862, 0.7553, 0.8881], ["O", 0.8345, 0.1862, 0.9639], ["O", 0.1472, 0.6669, 0.9179], ["O", 0.4971, 0.6925, 0.9189], ["Zn", 0.1528, 0.6405, 0.8801], ["Si", 0.1572, 0.3313, 0.6443], ["Zn", 0.0108, 0.3851, 0.8372], ["Si", 0.0173, 0.1339, 0.8065], ["Zn", 0.884, 0.6282, 0.6935], ["O", 0.3617, 0.1989, 0.6149], ["Si", 0.4659, 0.0835, 0.7691], ["O", 0.3296, 0.6206, 0.8742], ["Si", 0.875, 0.2141, 0.9301], ["O", 0.7645, 0.3706, 0.8276], ["O", 0.8629, 0.5257, 0.9242], ["Si", 0.5388, 0.2222, 0.7085], ["Zn", 0.7718, 0.8926, 0.8491], ["O", 0.7036, 0.4773, 0.7834], ["O", 0.4795, 0.2499, 0.8937], ["O", 0.7016, 0.2504, 0.7069], ["O", 0.6468, 0.8166, 0.6987], ["O", 0.9434, 0.0303, 0.8356], ["Si", 0.3465, 0.2493, 0.7984], ["Si", 0.408, 0.8305, 0.6371], ["Si", 0.6422, 0.3339, 0.8032], ["Si", 0.8392, 0.2579, 0.6912], ["O", 0.4745, 0.1315, 0.7373], ["Si", 0.566, 0.4265, 0.8893], ["O", 0.3709, 0.3925, 0.7811], ["O", 0.1558, 0.8234, 0.6133], ["O", 0.4451, 0.9248, 0.7731], ["Si", 0.3219, 0.4779, 0.8588], ["O", 0.0388, 0.1765, 0.6567], ["O", 0.7136, 0.4883, 0.8709], ["Si", 0.807, 0.9416, 0.6978], ["O", 0.2058, 0.8847, 0.7067], ["O", 0.8817, 0.9128, 0.6688], ["O", 0.968, 0.1333, 0.9235], ["Si", 0.1163, 0.7957, 0.7344], ["O", 0.1582, 0.0073, 0.6628], ["O", 0.834, 0.1825, 0.6124], ["Si", 0.496, 0.6771, 0.9525], ["O", 0.3433, 0.02, 0.9211], ["O", 0.4777, 0.9983, 0.9657], ["O", 0.6144, 0.4969, 0.9205], ["Si", 0.3326, 0.0004, 0.9553], ["Si", 0.7453, 0.6368, 0.795], ["Si", 0.4307, 0.3464, 0.6338], ["O", 0.3319, 0.6909, 0.6151], ["O", 0.5475, 0.3825, 0.6583], ["Si", 0.4231, 0.5529, 0.7948], ["O", 0.8022, 0.6477, 0.9652], ["Zn", 0.7275, 0.7246, 0.6404], ["O", 0.2331, 0.1936, 0.9228], ["O", 0.6694, 0.3637, 0.9642], ["O", 0.2048, 0.7336, 0.7521], ["Si", 0.1116, 0.5312, 0.6826], ["O", 0.8367, 0.7703, 0.7748], ["O", 0.7386, 0.1661, 0.9105], ["O", 0.4919, 0.3088, 0.8187], ["O", 0.4628, 0.5559, 0.6928], ["O", 0.4548, 0.7787, 0.7277], ["O", 0.5964, 0.6383, 0.8018], ["O", 0.9643, 0.468, 0.6133], ["O", 0.0335, 0.0217, 0.9648], ["Zn", 0.0129, 0.6646, 0.6326], ["O", 0.0173, 0.5297, 0.967], ["Si", 0.5643, 0.4886, 0.6854], ["O", 0.9904, 0.5433, 0.8539], ["Si", 0.8216, 0.3153, 0.6258], ["O", 0.0266, 0.615, 0.671], ["O", 0.9742, 0.0477, 0.7775], ["Si", 0.7326, 0.5082, 0.9439], ["O", 0.453, 0.8839, 0.8878], ["O", 0.6143, 0.1927, 0.7865], ["O", 0.6663, 0.8185, 0.6152], ["O", 0.3468, 0.5182, 0.826], ["O", 0.1304, 0.4562, 0.6546], ["Si", 0.1021, 0.1643, 0.9442], ["Si", 0.9492, 0.9139, 0.7565], ["O", 0.2108, 0.0562, 0.8754], ["Zn", 0.5458, 0.0538, 0.9076], ["O", 0.6411, 0.8172, 0.9656], ["Si", 0.0141, 0.5334, 0.9329], ["O", 0.4989, 0.9721, 0.616], ["O", 0.9558, 0.6675, 0.7292], ["O", 0.5544, 0.3823, 0.7114], ["O", 0.4789, 0.7818, 0.662], ["O", 0.8919, 0.9335, 0.7264], ["O", 0.4999, 0.4876, 0.6131], ["O", 0.0036, 0.9929, 0.6163], ["O", 0.1909, 0.187, 0.8153], ["O", 0.6187, 0.7729, 0.8688], ["Si", 0.828, 0.521, 0.8457], ["O", 0.4949, 0.5329, 0.9656], ["Si", 0.2748, 0.9709, 0.6774], ["Zn", 0.1259, 0.1523, 0.8592], ["O", 0.2675, 0.6277, 0.6959], ["O", 0.9872, 0.2653, 0.808], ["O", 0.4245, 0.1205, 0.6847], ["O", 0.1895, 0.8569, 0.9664]]}, "definitions": "The barrier for holes is the channel's valence edge less the insulator's, and that for electrons is the insulator's conduction edge less the channel's. By our own rule, the glass's valence edge passes over one filled level for every 20 anions, which in oxides usually puts it 0.2 to 0.7 eV under the highest, and with nitrogen can put it further. Its conduction edge passes over up to as many empty levels that are spread over fewer than ten atoms.", "run_times": ["r²SCAN and HSE06 on the channel's crystal (8 atoms): 8 s on 16 vCPUs (Intel Xeon).", "melt, quench and vibrations of the glass with PET-MAD, 6 runs (112 atoms): 1,899 to 2,480 s each on 4 vCPUs (AMD EPYC).", "r²SCAN relaxation of the glass in the DFT code, 6 runs (112 atoms): 128 to 332 s each on 16 vCPUs (AMD EPYC).", "levels of the glass in the DFT code, once with HSE06 and twice with dielectric-dependent PBE0, 6 runs (112 atoms): 210 to 525 s each on 16 vCPUs (AMD EPYC, Intel Xeon).", "melt and quench of the insulator on the channel with PET-MAD, 10 runs (292 atoms): 626 to 8,616 s each on 16 vCPUs (AMD EPYC, Intel Xeon).", "r²SCAN relaxation of the stack in the DFT code, 10 runs (388 atoms): 151 to 370 s each on 16 vCPUs (AMD EPYC, Intel Xeon)."]}